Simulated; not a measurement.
{"formula": "Cu2ZnSnS4", "space_group": "I-42m", "property": "point defect", "of": {"defect": "Ni on Sn's site"}, "method": {"name": "DD-RSH-CAM supercell at one k-point, with the atoms held where r²SCAN left them after a search in PBEsol, and corrected for its size", "program": "VASP 6.6.1, with our DFT code for the band gap and the permittivities, and pydefect 0.10.1 for the correction", "known_error": "Only four levels of V to Ni in semiconductors were checked, which were 0.5 eV from measured ones on average and up to 1.2."}, "notes": ["Those differ slightly, which adds to the error of any difference between the runs, and can by itself fail a check.", "Charges from +2 to −4 were calculated, in a supercell of 48 atoms whose images lie 10.1 Å apart. There, at one mean-value k-point, away from Γ, VASP relaxed 31 defect structures with PBEsol, and then, with r²SCAN, the best at each charge that the defect held. A relaxation stops, often at its first step in the second functional, once it is predicted to gain under 4 meV more in the first or 8 meV in the second, and that gain is counted. One that runs out of steps may have up to 50 meV left. The size correction (after Kumagai and Oba) uses a static permittivity of 10.5 to 11.2 by axis, from our DFT code's perturbation theory with r²SCAN. That functional gives this crystal a direct gap of only 0.33 eV, so the permittivity is a rough one, from a coarse k-mesh that avoids the points of high symmetry.", "Only the nearest neighbours are listed, so longer bonds may be left out.", "The remaining notes are on the crystal's structure and ground state.", "r²SCAN puts Cu's and Ag's filled d levels too high, so such a compound's gap is typically 0.6 to 1.1 eV too narrow, and can close."], "caution": "Some of these results are doubtful; see the notes after them.", "values": {"host_band_gap_eV": 1.56, "stable_charges": null, "transition_levels": [{"charges": "+1/0", "above_valence_band_eV": null, "below_conduction_band_eV": null}, {"charges": "0/-1", "above_valence_band_eV": null, "below_conduction_band_eV": null}, {"charges": "-1/-2", "above_valence_band_eV": null, "below_conduction_band_eV": null}]}, "structure": {"cell": {"a": 5.404, "c": 10.855}, "sites": [["Cu", "4d", 0, 0.5, 0.25], ["Zn", "2a", 0, 0, 0], ["Sn", "2b", 0, 0, 0.5], ["S", "8i", 0.2424, 0.2424, 0.1328]], "relaxed_in": "r²SCAN", "starting_structure": "a calculated one from the Materials Project"}, "ground_state": {"method": "r²SCAN", "program": "our DFT code", "energy_above_hull_meV_per_atom": 5, "magnetic_order": "none"}, "notes_on_the_results": {"notes": ["VASP then ran DD-RSH-CAM on five of the defect's structures and on the perfect cell, with the atoms held. Those are the states that were stable in r²SCAN or might become so, and the hybrid hasn't tested any other charge. The valence-band top is the perfect cell's highest level, moved by r²SCAN's step from its k-point to the true top, and the gap of 1.6 eV is DD-RSH-CAM's by our DFT code. These values leave out spin–orbit coupling, which hardly changes the ground state's gap. DD-RSH-CAM's share of exact exchange falls from 100% at short range to 11% at long range, which is the inverse of the crystal's electronic permittivity, and is half way between at 0.4 Å. In our tests DD-RSH-CAM gives Cu₂O its measured gap, but makes those of CuCl, CuBr and CuI 0.5 to 0.8 eV too wide.", "As the Fermi level rises through the gap, the defect's charge seems to go from +1 to 0, then −1, then −2. (+1/0) isn't settled, and came out 0.62 eV above the valence-band top and 0.94 eV below the conduction-band bottom. (0/−1) isn't settled, and came out 0.86 eV above the valence-band top and 0.70 eV below the conduction-band bottom. (−1/−2) isn't settled, and came out 1.03 eV above the valence-band top and 0.53 eV below the conduction-band bottom.", "Counting from the valence-band top, the study from r²SCAN's energies, in HSE06's gap of 1.2 eV, has (+2/−1) unsettled at 0.26 eV. Not all of that study's levels are settled.", "At a charge of −2, with two unpaired electrons and 95% of the atoms' spin on one Ni, it has 4 S at 2.30 Å, where Sn had 4 S at 2.44 Å. At a charge of −1, with three unpaired electrons and 92% of the atoms' spin on one Ni and one Cu, it has 4 S at 2.27 Å, where Sn had 4 S at 2.44 Å. At a charge of 0, with two unpaired electrons and 92% of the atoms' spin on one Ni and two Cu, it has 4 S at 2.25 Å, where Sn had 4 S at 2.44 Å. At a charge of +1, with one unpaired electron and 93% of the atoms' spin on one Ni and three Cu, it has 4 S at 2.24 Å, where Sn had 4 S at 2.44 Å.", "At a charge of +1, DD-RSH-CAM leaves a force of 1.8 eV/Å, net of any in the perfect cell, on an atom, so that state might gain up to some tenths of an eV by relaxing.", "Where Ni has a partly filled d or f shell, its levels are less sure, since its structures and spins are r²SCAN's, and a hybrid too can misplace such a shell. At a charge of +1 the host's own atoms have taken moments in the hybrid, which the runs without spin lack. That can make it far too stable, so these levels and energies can't be trusted.", "Another form of this crystal is 3 meV per atom lower, so this one may be unstable to a distortion that this supercell can't hold."]}, "run_times": {"this_property": ["Our DFT code, r²SCAN DFPT permittivity and Born charges with their ground state (8 atoms, 245 k-points, further k-points of its own for the field's response): 35 s on 16 vCPUs (AMD EPYC).", "Our DFT code, RPA@r²SCAN dielectric matrix at one q-point with its ground state (8 atoms, 4 k-points, 661 empty bands, 150 eV screening cutoff): 13 s on 16 vCPUs (AMD EPYC).", "Our DFT code, DD-RSH-CAM single point (8 atoms, 5×5×5 k-mesh): 60 s on 16 vCPUs (AMD EPYC).", "Our DFT code, DD-RSH-CAM's screened stand-in single point with band energies (8 atoms, 5×5×5 k-mesh, bands at 1 k-point): 63 s on 16 vCPUs (AMD EPYC).", "Our DFT code, HSE06 single point with band energies (8 atoms, 5×5×5 k-mesh, bands at 1 k-point): 46 s on 16 vCPUs (AMD EPYC).", "Our DFT code, r²SCAN single point with band energies (8 atoms, 147 k-points, bands at 4 k-points): 7 s on 4 vCPUs (AMD EPYC).", "Our DFT code, r²SCAN DFPT permittivity and Born charges with their ground state (8 atoms, 75 k-points): 5.6 min on 4 vCPUs (AMD EPYC).", "Our DFT code, r²SCAN DFPT Γ-point phonons with their ground state (8 atoms, 75 k-points): 5.6 min on 16 vCPUs (AMD EPYC).", "pydefect, finite-size charge corrections, 36 runs: 1 to 4 s each on 4 vCPUs, summing to 83 s.", "Its runs, timed or not, include those on the perfect crystal, and the semilocal search for the defect's structures."]}}